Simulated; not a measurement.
{"formula": "Mg2Hf", "space_group": "I4/mmm", "property": "relaxed structure and formation energy", "method": {"name": "r²SCAN", "program": "dft", "known_error": "On alloys and other crystals with few anions or none in our tests, it missed measured formation enthalpies by 0.05 eV per atom and volumes by 1.5% on average. Its competing phases and elements may have used any of our builds. Put on one zero, their energies agreed within 0.13 meV per atom in nine of ten, but about one magnetic run in fifty ended in another state."}, "notes": ["A learned potential took the relaxation's first steps, and DFT finished it. No distortion of lower symmetry was looked for, except any that an order of spins or orbitals brings, so the crystal may be unstable against one.", "The values with spin–orbit coupling rest on a further run, with no atom moved and the spins started along c. All the others leave it out.", "The hull is built from a list of measured and predicted phases of these elements, in the same method. Most of those were relaxed by a learned potential and then loosely by DFT, which in a few left the potential's cell as it was.", "In our tests the cohesive energies of 22 transition metals missed by 0.4 eV per atom on average, and a compound carries its elements' errors in proportion.", "The states at the Fermi level are averaged over about 0.1 eV.", "The formation energy is relative to hcp Mg and hcp Hf.", "Our list of phases has no other structure of this formula, so none was compared.", "r²SCAN can give a metal moments that are too large, or that the real one lacks, and can choose the wrong order."], "caution": "Some of these results are doubtful; see the notes after them.", "structure": {"cell": {"a": 3.14, "c": 13.217}, "sites": [["Mg", "4e", 0, 0, 0.3335], ["Hf", "2a", 0, 0, 0]], "relaxed_in": "r²SCAN", "before_relaxation": {"source": "a calculated one from the Alexandria database", "space_group": "I4/mmm", "cell": {"a": 3.161, "c": 13.131}, "sites": [["Mg", "4e", 0, 0, 0.3344], ["Hf", "2a", 0, 0, 0]]}}, "values": {"formation_energy_eV_per_atom": 0.077, "energy_above_hull_meV_per_atom": 82, "cohesive_energy_eV_per_atom": 3.18, "band_gap_eV": 0.0, "states_at_fermi_level_per_eV_per_atom": 0.43, "unenhanced_sommerfeld_coefficient_mJ_per_K2_per_mol_of_atoms": 1.01, "density_g_per_cm3": 5.79, "volume_Å3_per_atom": 21.73, "magnetic_order": "antiferromagnetic", "kind_of_order_is_decided_in_this_method": false, "net_moment_μB_per_formula_unit": 0.0, "formation_energy_with_spin_orbit_eV_per_atom": 0.08, "band_gap_with_spin_orbit_eV": 0.0, "states_at_fermi_level_with_spin_orbit_per_eV_per_atom": 0.44, "dimensions_of_bonding": 3, "is_polar": false, "nearest_neighbours_Å": {"Mg–Hf": 3.13}, "neighbours": {"Mg": "4 Hf at 3.13 Å and 8 Mg (4 at 3.13 and 4 at 3.14 Å) [cuboctahedron]", "Hf": "8 Mg at 3.13 Å and 4 Hf at 3.14 Å [cuboctahedron]"}, "lowest_mixture_of_other_formulas": [{"formula": "MgHf", "space_group": "P4/nmm", "share_of_atoms": 0.667, "formation_energy_eV_per_atom": -0.007, "structure_is_from": "Alexandria"}, {"formula": "Mg", "share_of_atoms": 0.333}], "energy_above_that_mixture_meV_per_atom": 82}, "notes_on_the_results": {"notes": ["The magnetic order is undecided, since the lowest states are too close to rank with confidence.", "In its magnetic order, a distortion strains the crystal by up to 0.6% and shifts atoms by up to 0.02 Å, which is averaged out in the structure that is given."]}, "run_times": {"relaxation_and_ground_state": ["The learned potential PET-MAD, first guess at the structure, which DFT may not use (3 atoms): 13 s on 4 vCPUs (AMD EPYC).", "r²SCAN single point, 8 runs: from 5 s (3 atoms, 512 k-points, light settings) to 28 s (12 atoms, 128 k-points, spin-polarised, light settings) on 4 vCPUs (AMD EPYC), summing to 86 s.", "r²SCAN single point, 4 runs (spin-polarised): from 10 s (12 atoms, 144 k-points, light settings) to 81 s (12 atoms, 1,152 k-points) on 16 vCPUs (AMD EPYC), summing to 2.1 min.", "r²SCAN relaxation (3 atoms, 576 k-points, spin-polarised, 6 steps): 13 s on 4 vCPUs (AMD EPYC).", "r²SCAN relaxation, 4 runs (spin-polarised): from 18 s (3 atoms, 3,087 k-points, 6 steps) to 90 s (12 atoms, 1,152 k-points, 4 steps) on 16 vCPUs (AMD EPYC), summing to 2.6 min.", "r²SCAN single point with band energies (12 atoms, 1,152 k-points, bands at 277 k-points, spin-polarised): 95 s on 16 vCPUs (AMD EPYC).", "r²SCAN single point with density of states (12 atoms, 90 k-points, 720-point k-mesh for the density of states, spin-polarised): 28 s on 16 vCPUs (AMD EPYC).", "r²SCAN+SOC single point with density of states (12 atoms, 90 k-points, 720-point k-mesh for the density of states): 1.8 min on 16 vCPUs (AMD EPYC).", "Together these used 2.4 vCPU-hours."]}}